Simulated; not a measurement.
{"material": "amorphous Be₀.₇Si₀.₃O₁.₃ on monolayer WS₂", "family": "amorphous insulators on monolayer channels", "design": {"channel": "WS2", "host": "Be", "guest": "Si", "share": 0.3, "nitrogen": 0}, "what": "one cell of amorphous Be₀.₇Si₀.₃O₁.₃", "formula": "Be42O78Si18", "method": "Quenched from the melt with the learned potential PET-MAD, which also gave the vibrations, and relaxed with its cell in r²SCAN (our DFT code). The gap with vibrations is from one snapshot, so its difference from the gap at rest is noisy. A gap is at Γ. It passes over one filled level for every 20 anions, and up to as many empty ones that are spread over fewer than ten atoms. The optical permittivity is from r²SCAN in VASP.", "check_against_measurements": {"summary": "This method failed its check, against 20 barriers for holes by photoemission on MoS₂ and WS₂ of one or more layers. A change of insulator was 1.31 eV off (root mean square), where 0.5 was allowed and predicting no change gives 1.28. The values were 1.0 eV off, and the worst, one each of TiO₂ and ZnO, 2.5 eV. Three changes of channel on silica were 0.95 eV off, against 0.57. Six conduction edges by internal photoemission were from 0.4 eV too low to 1.4 eV too high. These figures are from before hydrogen was tethered to the anions in the melt. The channel's gap, which the barrier for electrons subtracts, is unchecked, as are the density, the permittivity and the bonds.", "properties": {}}, "caveats": ["By our own rule, a cell is partly crystallised if its cations' strongest Bragg peak is over half a perfect crystal's. Glassy ones have 0.15 to 0.4 of it, and some lie between.", "The hybrid's gaps of these glasses can miss those of real films by about 2 eV either way. Silica's is 9.9 eV against a measured 8.9 (Afanas'ev and Stesmans, 2000)."], "quench_ps": 14.7, "partly_crystallised": false, "density_g_cm3": 2.313, "optical_permittivity_zz": 2.403, "gap_ev": {"r2scan": 5.244, "hse06": 6.396, "dielectric_dependent_pbe0": 8.826, "dielectric_dependent_pbe0_with_vibrations": 8.657}, "cations": {"Be": {"anions_around": 3.452, "median_bond_angstrom": 1.584}, "Si": {"anions_around": 4.056, "median_bond_angstrom": 1.627}}, "largest_force_left_ev_angstrom": 0.05, "structure_from_learned_potential": {"lattice_angstrom": [[11.534, 0.0, 0.0], [0.0, 11.534, 0.0], [0.0, 0.0, 11.534]], "sites_fractional": [["O", 0.7104, 0.9142, 0.9881], ["Be", 0.6913, 0.4709, 0.4075], ["Be", 0.7789, 0.8392, 0.4812], ["Be", 0.373, 0.2465, 0.7806], ["O", 0.001, 0.4358, 0.2725], ["O", 0.1977, 0.5456, 0.7793], ["Be", 0.5551, 0.1529, 0.4439], ["Be", 0.0302, 0.8907, 0.0806], ["O", 0.814, 0.1653, 0.4769], ["Si", 0.7462, 0.4645, 0.1403], ["O", 0.2567, 0.6135, 0.0204], ["O", 0.1381, 0.0209, 0.758], ["Si", 0.3502, 0.2746, 0.422], ["Be", 0.0287, 0.3872, 0.6188], ["O", 0.0622, 0.7101, 0.4901], ["Be", 0.9942, 0.8183, 0.8655], ["O", 0.8624, 0.2867, 0.7385], ["Si", 0.3661, 0.6896, 0.9804], ["O", 0.7732, 0.4023, 0.4885], ["Be", 0.8919, 0.4561, 0.518], ["O", 0.4074, 0.3469, 0.5232], ["O", 0.4881, 0.6229, 0.0032], ["O", 0.7171, 0.874, 0.7455], ["Be", 0.2396, 0.2455, 0.9736], ["O", 0.7051, 0.7222, 0.0838], ["Si", 0.2146, 0.6841, 0.7893], ["O", 0.6244, 0.054, 0.3821], ["Be", 0.7412, 0.2755, 0.4873], ["Si", 0.6039, 0.3975, 0.7813], ["Be", 0.6089, 0.6414, 0.0668], ["Be", 0.4333, 0.0797, 0.868], ["Be", 0.8752, 0.888, 0.2696], ["O", 0.3266, 0.0085, 0.5796], ["O", 0.8751, 0.803, 0.3749], ["O", 0.1165, 0.92, 0.5752], ["O", 0.1366, 0.6318, 0.278], ["O", 0.5308, 0.4307, 0.6678], ["O", 0.3765, 0.221, 0.9146], ["O", 0.8516, 0.5351, 0.0911], ["Si", 0.592, 0.9255, 0.339], ["Be", 0.3229, 0.8177, 0.3626], ["O", 0.1001, 0.7785, 0.0993], ["O", 0.8374, 0.7442, 0.5742], ["Si", 0.7717, 0.2109, 0.146], ["Be", 0.3361, 0.6819, 0.5702], ["Si", 0.0767, 0.0507, 0.8818], ["O", 0.2154, 0.4439, 0.1646], ["Be", 0.706, 0.9706, 0.6483], ["Be", 0.1938, 0.104, 0.0939], ["O", 0.0778, 0.0231, 0.174], ["O", 0.2289, 0.7367, 0.6602], ["Si", 0.6057, 0.1239, 0.7446], ["Be", 0.7668, 0.1138, 0.3617], ["O", 0.9521, 0.0833, 0.64], ["O", 0.0667, 0.5494, 0.0552], ["O", 0.3757, 0.8067, 0.0569], ["Be", 0.4859, 0.5782, 0.5283], ["Be", 0.1599, 0.6736, 0.4002], ["Be", 0.9466, 0.5142, 0.003], ["O", 0.8851, 0.7638, 0.9319], ["Be", 0.1887, 0.4889, 0.0329], ["Si", 0.8837, 0.1507, 0.7447], ["Be", 0.439, 0.0508, 0.6333], ["O", 0.0028, 0.3717, 0.4906], ["Be", 0.3192, 0.0533, 0.4517], ["O", 0.1036, 0.3438, 0.7166], ["O", 0.9348, 0.4593, 0.8844], ["O", 0.9076, 0.1713, 0.1286], ["Be", 0.8916, 0.5029, 0.3099], ["O", 0.3546, 0.9837, 0.9075], ["O", 0.6507, 0.8276, 0.4249], ["Be", 0.1549, 0.1575, 0.3767], ["O", 0.5782, 0.0394, 0.8567], ["O", 0.5704, 0.4991, 0.4567], ["Be", 0.6724, 0.9336, 0.8554], ["Be", 0.512, 0.4845, 0.0263], ["O", 0.7274, 0.4612, 0.7862], ["Be", 0.2088, 0.9848, 0.6445], ["Be", 0.5443, 0.3789, 0.528], ["O", 0.419, 0.3861, 0.0776], ["O", 0.4192, 0.1457, 0.4282], ["O", 0.1566, 0.1333, 0.9636], ["Si", 0.9745, 0.1048, 0.232], ["O", 0.4991, 0.9956, 0.0775], ["O", 0.0403, 0.9339, 0.9506], ["O", 0.6079, 0.2606, 0.4958], ["O", 0.0381, 0.197, 0.3204], ["Be", 0.8386, 0.8232, 0.6938], ["O", 0.7575, 0.4781, 0.282], ["Be", 0.1537, 0.7927, 0.5584], ["O", 0.2809, 0.0054, 0.1262], ["O", 0.2696, 0.7369, 0.4549], ["O", 0.2037, 0.3773, 0.9335], ["O", 0.3609, 0.5496, 0.5794], ["Si", 0.8057, 0.8022, 0.0355], ["Be", 0.2122, 0.9692, 0.244], ["O", 0.3423, 0.715, 0.845], ["O", 0.6185, 0.2576, 0.7767], ["Si", 0.636, 0.9886, 0.0889], ["Be", 0.3865, 0.431, 0.6328], ["Be", 0.0974, 0.5156, 0.2079], ["O", 0.1089, 0.7273, 0.8731], ["O", 0.7458, 0.3336, 0.0873], ["O", 0.2347, 0.8397, 0.269], ["Si", 0.9235, 0.7038, 0.4688], ["Be", 0.8626, 0.0655, 0.5415], ["O", 0.4356, 0.1384, 0.7345], ["O", 0.8799, 0.0227, 0.3026], ["O", 0.3239, 0.3609, 0.7394], ["O", 0.6189, 0.5134, 0.106], ["O", 0.2234, 0.0451, 0.3586], ["O", 0.6524, 0.9181, 0.2121], ["Si", 0.3724, 0.9453, 0.0386], ["O", 0.476, 0.7128, 0.547], ["Si", 0.3149, 0.3472, 0.1691], ["Si", 0.1975, 0.408, 0.7928], ["O", 0.9247, 0.4782, 0.6535], ["Be", 0.4442, 0.3252, 0.9615], ["Be", 0.1614, 0.7451, 0.2097], ["O", 0.9536, 0.1181, 0.8601], ["O", 0.751, 0.0929, 0.7303], ["O", 0.5772, 0.0389, 0.6278], ["Be", 0.1187, 0.6763, 0.0108], ["O", 0.374, 0.3279, 0.2937], ["O", 0.7437, 0.2153, 0.2797], ["Be", 0.0271, 0.959, 0.672], ["O", 0.5297, 0.4121, 0.9037], ["Be", 0.0215, 0.3382, 0.3648], ["O", 0.4582, 0.8741, 0.3679], ["Be", 0.5275, 0.7901, 0.4643], ["O", 0.8957, 0.5739, 0.4268], ["O", 0.889, 0.8655, 0.1355], ["O", 0.6898, 0.1153, 0.0824], ["O", 0.7915, 0.954, 0.5469], ["O", 0.2549, 0.231, 0.1146], ["O", 0.2158, 0.2515, 0.4423], ["O", 0.9566, 0.8645, 0.7402], ["Si", 0.8653, 0.4264, 0.7718]]}, "structure_after_r2scan": {"lattice_angstrom": [[11.407, -0.017, 0.162], [-0.017, 11.658, -0.111], [0.162, -0.111, 11.514]], "sites_fractional": [["O", 0.7115, 0.9167, 0.9861], ["Be", 0.694, 0.4684, 0.4111], ["Be", 0.7802, 0.8424, 0.4793], ["Be", 0.3732, 0.2462, 0.783], ["O", 0.9973, 0.4352, 0.2695], ["O", 0.1952, 0.5421, 0.7805], ["Be", 0.5563, 0.1583, 0.4398], ["Be", 0.0283, 0.8889, 0.0769], ["O", 0.8184, 0.1665, 0.4783], ["Si", 0.7419, 0.465, 0.1427], ["O", 0.256, 0.6131, 0.0183], ["O", 0.1405, 0.0201, 0.7562], ["Si", 0.3461, 0.275, 0.4273], ["Be", 0.0339, 0.3878, 0.6158], ["O", 0.0611, 0.7092, 0.4914], ["Be", 0.995, 0.8166, 0.8624], ["O", 0.8672, 0.2849, 0.7391], ["Si", 0.3675, 0.6871, 0.976], ["O", 0.7789, 0.4014, 0.4873], ["Be", 0.8963, 0.4579, 0.5189], ["O", 0.4066, 0.3473, 0.5263], ["O", 0.4876, 0.6191, 0.0019], ["O", 0.7177, 0.8774, 0.7435], ["Be", 0.2346, 0.2456, 0.9762], ["O", 0.6988, 0.726, 0.0816], ["Si", 0.2158, 0.6791, 0.7873], ["O", 0.626, 0.0541, 0.3863], ["Be", 0.7452, 0.2759, 0.4883], ["Si", 0.6044, 0.3958, 0.783], ["Be", 0.6074, 0.6397, 0.0655], ["Be", 0.4333, 0.0797, 0.8675], ["Be", 0.877, 0.8893, 0.2679], ["O", 0.3308, 0.0101, 0.5745], ["O", 0.88, 0.8037, 0.3718], ["O", 0.1213, 0.9162, 0.573], ["O", 0.132, 0.6352, 0.2753], ["O", 0.5323, 0.43, 0.6718], ["O", 0.3749, 0.2213, 0.9168], ["O", 0.8461, 0.5363, 0.0893], ["Si", 0.5927, 0.9276, 0.3403], ["Be", 0.3229, 0.8166, 0.362], ["O", 0.1003, 0.7805, 0.0989], ["O", 0.8338, 0.7482, 0.5718], ["Si", 0.7699, 0.2126, 0.1506], ["Be", 0.3358, 0.6783, 0.567], ["Si", 0.0767, 0.0492, 0.8815], ["O", 0.2119, 0.4463, 0.1634], ["Be", 0.709, 0.9717, 0.6466], ["Be", 0.1908, 0.1017, 0.0949], ["O", 0.0774, 0.0263, 0.1725], ["O", 0.2279, 0.732, 0.6588], ["Si", 0.6079, 0.1246, 0.7441], ["Be", 0.7675, 0.1133, 0.3646], ["O", 0.9577, 0.0818, 0.6375], ["O", 0.0641, 0.5513, 0.056], ["O", 0.3767, 0.8066, 0.0485], ["Be", 0.4879, 0.5778, 0.5297], ["Be", 0.159, 0.6732, 0.3979], ["Be", 0.9457, 0.5138, 0.0031], ["O", 0.8834, 0.7629, 0.9282], ["Be", 0.187, 0.4895, 0.0322], ["Si", 0.8879, 0.1503, 0.7441], ["Be", 0.4416, 0.0501, 0.6329], ["O", 0.0104, 0.3785, 0.4868], ["Be", 0.3201, 0.058, 0.4488], ["O", 0.1051, 0.3422, 0.7131], ["O", 0.9383, 0.4561, 0.8851], ["O", 0.9081, 0.1754, 0.1319], ["Be", 0.8884, 0.502, 0.3114], ["O", 0.3552, 0.9829, 0.905], ["O", 0.6524, 0.8308, 0.4226], ["Be", 0.1517, 0.1565, 0.383], ["O", 0.5785, 0.0437, 0.8576], ["O", 0.5725, 0.4959, 0.461], ["Be", 0.6726, 0.9378, 0.8546], ["Be", 0.5091, 0.4832, 0.0298], ["O", 0.7294, 0.4583, 0.7895], ["Be", 0.2121, 0.9846, 0.6404], ["Be", 0.5453, 0.3779, 0.5314], ["O", 0.4176, 0.3838, 0.0828], ["O", 0.4207, 0.1506, 0.4219], ["O", 0.1552, 0.1316, 0.9646], ["Si", 0.9744, 0.1081, 0.2322], ["O", 0.4989, 0.9944, 0.076], ["O", 0.0402, 0.9328, 0.9484], ["O", 0.6102, 0.2614, 0.499], ["O", 0.039, 0.1999, 0.321], ["Be", 0.8383, 0.8228, 0.6943], ["O", 0.7542, 0.4792, 0.2839], ["Be", 0.153, 0.7889, 0.5605], ["O", 0.2802, 0.0046, 0.1245], ["O", 0.2717, 0.7306, 0.4505], ["O", 0.1985, 0.376, 0.9348], ["O", 0.3628, 0.5492, 0.5856], ["Si", 0.8022, 0.8039, 0.033], ["Be", 0.2142, 0.9692, 0.2447], ["O", 0.3459, 0.7073, 0.8399], ["O", 0.6186, 0.2577, 0.7746], ["Si", 0.6364, 0.9907, 0.0896], ["Be", 0.3879, 0.4318, 0.6374], ["Be", 0.0932, 0.5183, 0.206], ["O", 0.1098, 0.726, 0.8733], ["O", 0.742, 0.3333, 0.0934], ["O", 0.2343, 0.8408, 0.2703], ["Si", 0.9225, 0.7055, 0.4659], ["Be", 0.867, 0.0675, 0.5398], ["O", 0.4347, 0.1377, 0.7349], ["O", 0.8786, 0.0243, 0.3016], ["O", 0.3253, 0.3598, 0.7435], ["O", 0.6146, 0.5148, 0.1101], ["O", 0.2229, 0.047, 0.3577], ["O", 0.6518, 0.9216, 0.211], ["Si", 0.373, 0.944, 0.0345], ["O", 0.477, 0.7108, 0.5418], ["Si", 0.3079, 0.3475, 0.1725], ["Si", 0.1952, 0.406, 0.7941], ["O", 0.9275, 0.4769, 0.6549], ["Be", 0.4446, 0.3221, 0.9661], ["Be", 0.159, 0.748, 0.2094], ["O", 0.9533, 0.1162, 0.8599], ["O", 0.7541, 0.094, 0.7296], ["O", 0.5804, 0.0376, 0.6285], ["Be", 0.1181, 0.6764, 0.0106], ["O", 0.359, 0.3321, 0.2997], ["O", 0.7408, 0.2149, 0.2855], ["Be", 0.029, 0.9572, 0.6702], ["O", 0.5298, 0.4092, 0.9076], ["Be", 0.02, 0.3399, 0.3605], ["O", 0.458, 0.8739, 0.3687], ["Be", 0.5275, 0.7906, 0.4613], ["O", 0.8936, 0.5757, 0.4269], ["O", 0.8864, 0.8663, 0.1327], ["O", 0.6899, 0.1167, 0.0854], ["O", 0.7956, 0.957, 0.5425], ["O", 0.2489, 0.2315, 0.1173], ["O", 0.2138, 0.2422, 0.4584], ["O", 0.9585, 0.8625, 0.7378], ["Si", 0.8686, 0.4234, 0.7733]]}, "run_times": ["r²SCAN and HSE06 on the channel in our DFT code, 2 runs (3 to 12 atoms): 22 to 28 s each on 16 vCPUs (AMD EPYC, Intel Xeon).", "melt, quench and vibrations of the glass with PET-MAD, 6 runs (138 atoms): 3,272 to 3,628 s each on 4 vCPUs (AMD EPYC).", "r²SCAN relaxation of the glass in our DFT code, 6 runs (138 atoms): 117 to 315 s each on 16 vCPUs (AMD EPYC).", "levels of the glass in our DFT code, once with HSE06 and twice with dielectric-dependent PBE0, 6 runs (138 atoms): 166 to 280 s each on 16 vCPUs (AMD EPYC, Intel Xeon).", "melt and quench of the film with PET-MAD, 16 runs (159 atoms): 1,668 to 4,202 s each on 4 vCPUs (AMD EPYC, Intel Xeon).", "relaxation of the sheet on the film with PET-MAD and D3, 16 runs (195 atoms): 290 to 954 s each on 4 vCPUs (AMD EPYC, Intel Xeon).", "r²SCAN+rVV10 relaxation of the stack in our DFT code, 16 runs (195 atoms): 58 to 148 s each on 16 vCPUs (AMD EPYC, Intel Xeon)."]}